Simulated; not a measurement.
{"formula": "LaIn(AsO4)2", "space_group": "I-4", "property": "dielectric response", "method": {"name": "r²SCAN perturbation theory, at 0 K", "program": "dft", "known_error": "In our tests against measurements, in r²SCAN, electronic permittivities of main-group and closed-shell compounds were typically 4% too high (65 crystals), and static ones under 20 were 4% off (85, mostly measured at room temperature)."}, "notes": ["The indices and the reflectance, at normal incidence, hold well below the gap and above the vibrations, and the polarisability is by Clausius and Mossotti's relation. A single permittivity is a mean over directions, and the single index and the reflectance follow from the mean electronic permittivity. The principal indices are listed lowest first, and the birefringence is their spread.", "Tensors have x along a and y in the plane of a and b, and a Born tensor is that of the atom at its site's listed position, with a row for each direction of the field. An element's sites are numbered in the structure's order.", "The listed frequencies are harmonic, at Γ and transverse, with each degenerate set given once. Stability away from Γ wasn't calculated.", "The static permittivity is for a cell that keeps its shape, so it leaves out any part from a piezoelectric strain.", "The remaining notes are on the crystal's structure and ground state.", "The gap in r²SCAN is typically 20 to 30% too narrow, by our tests."], "structure": {"cell": {"a": 5.015, "c": 11.577}, "sites": [["La", "2a", 0, 0, 0], ["In", "2c", 0, 0.5, 0.25], ["As", "2b", 0, 0, 0.5], ["As", "2d", 0, 0.5, 0.75], ["O", "8g", 0.1339, 0.2489, 0.4194], ["O", "8g", 0.1581, 0.7505, 0.8223]], "relaxed_in": "r²SCAN", "starting_structure": "a calculated one from the Alexandria database"}, "values": {"static_permittivity": 17.5, "electronic_permittivity": 4.02, "ionic_permittivity": 13.5, "refractive_index": 2.01, "principal_refractive_indices": [1.98, 2.018, 2.018], "birefringence": 0.038, "reflectance_below_the_gap": 0.112, "electronic_polarisability_Å3_per_formula_unit": 17.4, "static_permittivity_tensor": [[17.9, 0, 0], [0, 17.9, 0], [0, 0, 16.7]], "electronic_permittivity_tensor": [[4.07, 0, 0], [0, 4.07, 0], [0, 0, 3.92]], "born_charges_e": [{"site": "La", "mean": 4.32, "tensor": [[4.36, 0.02, 0], [-0.02, 4.36, 0], [0, 0, 4.25]]}, {"site": "In", "mean": 4.03, "tensor": [[4.02, 0.01, 0], [-0.01, 4.02, 0], [0, 0, 4.05]]}, {"site": "As1", "mean": 3.94, "tensor": [[4.05, -0.09, 0], [0.09, 4.05, 0], [0, 0, 3.72]]}, {"site": "As2", "mean": 4.0, "tensor": [[4.23, -0.02, 0], [0.02, 4.23, 0], [0, 0, 3.54]]}, {"site": "O1", "mean": -2.07, "tensor": [[-2.04, -0.59, -0.01], [-0.66, -2.25, 0.4], [0.1, 0.49, -1.91]]}, {"site": "O2", "mean": -2.01, "tensor": [[-1.83, -0.55, -0.07], [-0.52, -2.21, -0.54], [-0.08, -0.56, -1.98]]}], "infrared_active_frequencies_cm-1": [108, 112, 117, 134, 195, 213, 248, 301, 309, 382, 402, 439, 454, 496, 722, 754, 776, 780], "permittivity_that_each_adds": [2.63, 2.59, 3.39, 0.26, 1.22, 0.08, 0.22, 0.74, 0.17, 0.01, 0.95, 0.02, 0.1, 0.19, 0.21, 0.55, 0.14, 0.03], "other_optical_frequencies_cm-1": [237, 281, 351, 491, 801, 813], "highest_polar_longitudinal_frequency_cm-1": 868}, "ground_state": {"method": "r²SCAN", "program": "dft", "energy_above_hull_meV_per_atom": 67, "magnetic_order": "none"}, "notes_on_the_results": {"notes": ["Of the 13.5 that the ions add to the mean permittivity, 3.39 comes from the vibration at 117 cm⁻¹ (kinetic energy 46% In, 33% O and 15% La), 2.63 from that at 108 cm⁻¹ (68% In, 19% As and 13% O) and 2.59 from that at 112 cm⁻¹ (39% O, 33% La, 15% In and 13% As). The polar vibrations' mean frequency, weighted by what each adds and taken over inverse squares, is 134 cm⁻¹.", "The lowest optical vibration's kinetic energy is 68% In, 19% As and 13% O, and the highest one's 100% O."]}, "run_times": {"this_property": ["r²SCAN DFPT Γ-point phonons, permittivity and Born charges with their ground state (12 atoms, 128 k-points, further k-points of its own for the field's response): 54 s on 16 vCPUs (Intel Xeon)."]}}